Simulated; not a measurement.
{"material": "amorphous SiO₂/largely crystalline HfO₂ with an oxide layer of 75% Po and 25% Lu", "family": "dipole layers between amorphous silica and largely crystalline hafnia", "design": {"dopant": "Lu", "codopant": "Po", "share": 75}, "added_cations_1e14_per_cm2": {"Lu": 1.81, "Po": 5.44}, "method": "Learned potentials made this structure. NEP89 quenched the two films, and PET-MAD relaxed them, and then, with every mass set to 25 u, melted the middle of the stack at 5000 K, held it at 3200 K for 4.5 ps, cooled it to 1400 K in 9 ps and then to 100 K, and relaxed it. r²SCAN at 500 eV (PAW, Γ point, dipole correction) then relaxed it for up to 12 steps, towards 0.12 eV/Å. Atoms tagged 0 stayed where the potentials put them, and those tagged 2 moved as one body. The undoped stacks' and crystalline oxides' values were calculated beforehand in the DFT code, with the same PAW files. A threshold shift is the vacuum step of a blank, which is the same stack with a layer of HfO₂, less this stack's.", "check_against_measurements": "This method missed its check: for six elements, differences between mean shifts were 0.32 V off, where 0.25 was allowed and predicting no change gives 0.44. That supports a large change's direction, and not its size. The other quantities are unchecked. No measured shift was compared for Lu. No measured shift was compared for Po.", "limits": "There is no silicon channel, gate metal or fixed charge, and the layer was put at the interface by hand. The potentials have no explicit long-range electrostatics. PET-MAD's energies favour large dipoles more than r²SCAN's do, so it probably exaggerates differences between layers. The slab's free faces can set its gap. The melt's height is fixed by an assumed volume for each oxide, which the added thickness mostly repeats.", "note": "This is one small glass. Its step scatters from glass to glass by 0.6 to 1.2 V, depending on the layer, so only the mean of many is a prediction. A state's shares are as the DFT code divides it among the atoms, and another division would give other shares.", "zero_of_the_shifts": "The blank only adds HfO₂ to HfO₂, which should shift nothing, yet its vacuum step lies 0.26 ± 0.05 V from that of the stack with no layer, for an unknown cause. So the zero of these shifts is unsure by about that much, and those from the blank were mostly more negative than the measured ones.", "threshold_shift_of_all_cells_V": {"mean": -0.796, "standard_error": 0.071, "cells": 125, "mean_from_the_stack_with_no_layer": -0.527}, "r2SCAN": {"vacuum_step_hafnia_less_silica_eV": -1.063, "slab_gap_eV": 2.632, "highest_filled_state_shares": {"O": 0.93, "Si": 0.0, "Hf": 0.05, "Lu": 0.02, "Po": 0.0}, "lowest_empty_state_shares": {"O": 0.51, "Si": 0.02, "Hf": 0.03, "Lu": 0.0, "Po": 0.44}, "threshold_shift_V": -0.355, "largest_force_left_eV_per_angstrom": 0.73, "dopants": {"Lu": {"effective_coordination_number": 5.34, "oxygen_bond_angstrom": 2.222, "share_of_its_oxygens_on_Si": 0.33, "share_of_its_oxygens_on_Hf": 0.58}, "Po": {"effective_coordination_number": 3.82, "oxygen_bond_angstrom": 2.113, "share_of_its_oxygens_on_Si": 0.48, "share_of_its_oxygens_on_Hf": 0.52}}, "Si_O_Si_bridges": 42, "oxygens_on_one_Si": 13, "O_O_bonds": 0}, "structure_from_the_learned_potentials": {"cell_angstrom": [10.5, 10.5, 30.0], "elements": "O O O O O O Si O O O O O Si Si O O Si O O Si O O Si Si O O O Si O Si Si O O O O O Si O O O Si O O Si Si Si O Si Si Si Si Si O O Si Si O O O O O Si O O Si O O O O O O O Hf O Hf Hf O Hf Hf Hf O Hf O O O O O O O Hf Hf O Hf Hf O O O O Hf O O O Hf O O O O Hf O O O O O Hf O O O Hf Hf Hf O Hf O O O Hf Hf O O O O O O O O O O Hf Hf O O O Hf O O Lu Po Po Po Po O O Po Lu O O O O O Po O O O O O O O", "tags": "11011101000011110100001111110101011001101010001011111001111110011000000121112121222212212121211121221121211211122111211112222122112212222121112211111111111111111111111", "positions_angstrom": [[8.328, 1.98, 11.681], [2.703, 0.251, 13.574], [5.738, 10.232, 6.552], [9.986, 5.693, 15.502], [4.308, 5.468, 11.07], [4.561, 1.341, 10.891], [6.43, 6.566, 7.78], [1.695, 5.3, 11.169], [1.25, 0.537, 7.665], [0.655, 1.933, 5.545], [3.642, 8.702, 6.99], [6.142, 5.999, 9.302], [7.82, 0.989, 15.268], [5.018, 6.637, 10.26], [10.038, 1.386, 9.361], [4.978, 2.208, 13.642], [0.728, 7.141, 8.181], [2.199, 1.694, 9.762], [9.621, 7.134, 5.634], [8.644, 1.46, 8.519], [10.139, 5.967, 7.939], [3.02, 0.403, 5.872], [3.074, 4.872, 11.876], [8.535, 9.591, 13.244], [7.967, 5.717, 13.235], [6.008, 3.25, 11.448], [9.804, 6.167, 11.49], [8.914, 5.002, 12.127], [0.461, 9.756, 5.439], [5.322, 8.103, 15.446], [0.999, 1.764, 8.702], [3.048, 5.412, 13.43], [2.16, 6.698, 7.529], [0.911, 7.399, 9.742], [8.108, 4.47, 10.849], [4.944, 6.432, 7.066], [1.363, 0.512, 6.049], [7.567, 2.437, 9.275], [6.562, 8.134, 16.483], [7.773, 0.113, 8.293], [3.454, 0.648, 9.954], [8.379, 9.39, 6.123], [8.198, 2.215, 14.26], [7.14, 9.61, 7.18], [4.124, 10.233, 6.93], [3.674, 7.267, 7.701], [7.257, 10.318, 18.686], [10.28, 2.947, 6.53], [0.774, 6.65, 11.138], [6.051, 8.589, 12.523], [3.43, 9.704, 12.546], [7.459, 2.996, 10.782], [9.738, 3.749, 12.801], [0.056, 8.493, 7.586], [9.87, 8.713, 6.133], [4.738, 2.458, 12.065], [7.565, 9.004, 12.109], [3.373, 8.214, 13.274], [3.323, 3.299, 11.972], [10.375, 3.191, 16.366], [9.503, 8.417, 13.87], [9.252, 5.818, 6.582], [8.962, 2.128, 7.068], [5.604, 7.657, 11.316], [9.266, 2.104, 13.024], [9.746, 4.379, 5.938], [3.961, 7.389, 9.296], [6.796, 8.162, 7.843], [7.65, 5.815, 6.988], [4.055, 0.388, 8.423], [0.745, 3.134, 7.845], [2.988, 9.9, 10.958], [5.246, 6.795, 23.03], [8.741, 10.468, 21.092], [3.085, 0.709, 19.526], [10.289, 1.496, 17.619], [5.245, 2.911, 24.504], [7.008, 6.002, 20.072], [3.495, 4.207, 24.134], [2.996, 6.463, 17.371], [1.746, 2.911, 24.506], [6.997, 9.458, 24.131], [10.496, 0.428, 22.745], [6.995, 2.957, 22.549], [6.849, 8.08, 19.851], [5.248, 8.163, 24.502], [5.245, 0.103, 24.556], [1.618, 0.766, 20.952], [3.494, 2.956, 22.549], [0.248, 6.073, 20.124], [3.496, 9.457, 24.131], [9.268, 0.631, 15.972], [6.993, 4.207, 24.134], [0.06, 9.828, 20.711], [7.807, 6.332, 18.261], [2.177, 9.351, 19.244], [3.496, 0.429, 22.742], [5.057, 9.865, 12.61], [8.744, 6.793, 23.032], [10.499, 8.207, 22.545], [4.542, 9.903, 20.366], [1.658, 4.65, 20.816], [10.496, 9.455, 24.133], [1.934, 7.16, 20.972], [3.497, 5.68, 22.744], [1.178, 7.74, 12.245], [4.191, 7.548, 18.472], [1.745, 6.793, 23.029], [7.504, 10.155, 14.363], [8.532, 2.49, 18.159], [6.208, 1.44, 20.534], [8.746, 8.162, 24.502], [8.745, 0.104, 24.561], [6.825, 9.974, 20.608], [7.179, 4.944, 15.822], [4.512, 6.616, 15.704], [10.496, 2.955, 22.552], [7.744, 8.395, 18.008], [0.677, 8.67, 17.827], [3.505, 4.464, 20.67], [3.471, 4.908, 18.676], [5.247, 1.544, 23.031], [3.497, 8.206, 22.547], [1.745, 5.353, 24.557], [5.245, 5.353, 24.558], [3.055, 3.127, 17.652], [1.745, 1.543, 23.033], [8.747, 2.912, 24.506], [6.601, 4.122, 19.485], [3.739, 2.664, 19.788], [8.742, 5.353, 24.56], [6.994, 5.679, 22.744], [3.946, 1.222, 17.666], [6.999, 8.208, 22.546], [1.745, 8.161, 24.5], [6.998, 0.431, 22.743], [1.746, 0.102, 24.559], [3.595, 8.095, 20.234], [10.494, 4.207, 24.135], [4.478, 9.424, 15.516], [4.985, 6.34, 20.875], [10.137, 8.125, 19.653], [8.748, 1.544, 23.034], [10.493, 5.679, 22.746], [1.134, 0.042, 16.633], [8.908, 4.588, 17.346], [5.422, 4.614, 14.954], [8.449, 6.847, 14.942], [0.751, 0.01, 14.608], [6.505, 2.193, 18.648], [4.838, 3.473, 16.461], [10.254, 10.422, 18.81], [1.903, 7.116, 14.108], [4.438, 1.023, 15.481], [8.774, 6.24, 20.97], [9.549, 0.301, 12.872], [1.949, 7.922, 16.195], [1.537, 2.076, 18.431], [1.338, 6.805, 18.397], [1.162, 3.731, 14.924], [2.305, 4.746, 16.405], [6.529, 1.288, 16.138], [0.36, 1.93, 13.846], [10.147, 4.757, 18.898], [6.043, 7.789, 13.96], [2.45, 2.298, 15.639], [9.425, 8.279, 16.916]]}, "structure_after_r2SCAN": {"cell_angstrom": [10.5, 10.5, 30.0], "elements": "O O O O O O Si O O O O O Si Si O O Si O O Si O O Si Si O O O Si O Si Si O O O O O Si O O O Si O O Si Si Si O Si Si Si Si Si O O Si Si O O O O O Si O O Si O O O O O O O Hf O Hf Hf O Hf Hf Hf O Hf O O O O O O O Hf Hf O Hf Hf O O O O Hf O O O Hf O O O O Hf O O O O O Hf O O O Hf Hf Hf O Hf O O O Hf Hf O O O O O O O O O O Hf Hf O O O Hf O O Lu Po Po Po Po O O Po Lu O O O O O Po O O O O O O O", "tags": "11011101000011110100001111110101011001101010001011111001111110011000000121112121222212212121211121221121211211122111211112222122112212222121112211111111111111111111111", "positions_angstrom": [[8.481, 2.192, 11.687], [2.908, 0.312, 13.54], [5.738, 10.232, 6.552], [10.637, 6.157, 14.74], [4.632, 5.843, 11.388], [4.634, 1.548, 10.771], [6.43, 6.566, 7.78], [2.002, 5.754, 11.438], [1.25, 0.537, 7.665], [0.655, 1.933, 5.545], [3.642, 8.702, 6.99], [6.142, 5.999, 9.302], [8.069, 1.287, 15.176], [5.139, 6.826, 10.258], [10.042, 1.366, 9.355], [5.096, 2.412, 13.514], [0.728, 7.141, 8.181], [2.207, 1.755, 9.748], [9.621, 7.134, 5.634], [8.644, 1.46, 8.519], [10.139, 5.967, 7.939], [3.02, 0.403, 5.872], [3.359, 5.123, 12.017], [8.655, 9.925, 13.102], [8.189, 5.832, 13.144], [6.161, 3.443, 11.361], [10.016, 6.359, 11.433], [9.153, 5.157, 12.008], [0.461, 9.756, 5.439], [5.706, 8.335, 15.217], [0.999, 1.764, 8.702], [3.39, 5.387, 13.635], [2.16, 6.698, 7.529], [1.025, 7.514, 9.716], [8.327, 4.607, 10.742], [4.944, 6.432, 7.066], [1.363, 0.512, 6.049], [7.622, 2.482, 9.276], [7.015, 8.416, 16.168], [7.773, 0.113, 8.293], [3.511, 0.774, 9.918], [8.379, 9.39, 6.123], [8.492, 2.54, 14.225], [7.14, 9.61, 7.18], [4.124, 10.233, 6.93], [3.674, 7.267, 7.701], [7.478, 10.589, 18.544], [10.28, 2.947, 6.53], [0.957, 6.988, 11.214], [6.278, 8.876, 12.276], [3.665, 9.833, 12.457], [7.616, 3.155, 10.737], [10.042, 3.925, 12.641], [0.056, 8.493, 7.586], [9.87, 8.713, 6.133], [4.866, 2.66, 11.935], [7.765, 9.389, 11.887], [3.684, 8.288, 12.975], [3.491, 3.555, 11.787], [10.561, 3.514, 16.307], [9.52, 8.729, 13.778], [9.252, 5.818, 6.582], [8.962, 2.128, 7.068], [5.864, 8.031, 10.992], [9.528, 2.345, 12.962], [9.746, 4.379, 5.938], [3.961, 7.389, 9.296], [6.796, 8.162, 7.843], [7.65, 5.815, 6.988], [4.055, 0.388, 8.423], [0.745, 3.134, 7.845], [3.123, 10.027, 10.916], [5.634, 7.083, 22.897], [9.102, 10.768, 20.927], [3.531, 0.959, 19.486], [10.654, 1.71, 17.445], [5.633, 3.199, 24.37], [7.367, 6.291, 19.949], [3.883, 4.495, 24.0], [3.411, 6.694, 17.248], [2.134, 3.2, 24.372], [7.385, 9.746, 23.998], [10.884, 0.716, 22.612], [7.384, 3.245, 22.416], [7.289, 8.376, 19.719], [5.636, 8.451, 24.368], [5.633, 0.391, 24.422], [2.011, 1.052, 20.823], [3.882, 3.244, 22.415], [0.607, 6.34, 19.988], [3.884, 9.745, 23.998], [9.479, 0.815, 15.867], [7.381, 4.495, 24.0], [0.44, 10.14, 20.602], [8.047, 6.656, 18.08], [2.612, 9.646, 19.106], [3.884, 0.717, 22.608], [5.276, 10.13, 12.463], [9.132, 7.081, 22.898], [10.887, 8.496, 22.412], [4.938, 10.088, 20.286], [1.938, 4.834, 20.632], [10.884, 9.743, 23.999], [2.396, 7.303, 20.828], [3.885, 5.968, 22.611], [1.209, 8.098, 12.348], [4.631, 7.825, 18.286], [2.133, 7.081, 22.896], [7.627, 10.563, 14.176], [8.884, 2.526, 18.147], [6.443, 1.652, 20.442], [9.134, 8.45, 24.369], [9.133, 0.392, 24.427], [7.179, 10.216, 20.548], [7.57, 5.171, 15.741], [4.938, 6.846, 15.542], [10.885, 3.243, 22.418], [8.057, 8.655, 17.812], [1.055, 8.938, 17.729], [3.78, 4.77, 20.579], [3.862, 5.203, 18.57], [5.635, 1.832, 22.897], [3.885, 8.494, 22.413], [2.133, 5.641, 24.423], [5.633, 5.641, 24.425], [3.414, 3.391, 17.584], [2.134, 1.831, 22.9], [9.135, 3.2, 24.373], [7.234, 4.405, 19.163], [4.072, 2.972, 19.671], [9.13, 5.641, 24.426], [7.382, 5.967, 22.61], [4.381, 1.49, 17.601], [7.387, 8.496, 22.412], [2.133, 8.45, 24.367], [7.386, 0.719, 22.61], [2.135, 0.391, 24.425], [3.986, 8.315, 20.062], [10.883, 4.495, 24.002], [4.8, 9.614, 15.345], [5.388, 6.625, 20.733], [10.63, 8.4, 19.593], [9.136, 1.833, 22.901], [10.881, 5.968, 22.612], [1.408, 0.254, 16.423], [8.881, 4.653, 17.544], [5.829, 4.867, 14.828], [8.851, 6.987, 14.757], [0.934, 0.159, 14.422], [6.832, 2.248, 18.485], [5.155, 3.827, 16.33], [10.639, 10.671, 18.689], [2.229, 7.277, 14.053], [4.65, 1.232, 15.354], [9.144, 6.526, 20.823], [9.774, 0.563, 12.794], [2.277, 8.139, 16.016], [1.891, 2.311, 18.286], [1.808, 7.113, 18.294], [1.446, 3.939, 14.926], [2.572, 4.99, 16.358], [6.781, 1.595, 16.063], [0.626, 2.117, 13.838], [10.448, 5.182, 18.657], [6.372, 8.043, 13.703], [2.758, 2.515, 15.611], [9.804, 8.504, 16.862]]}, "run_times": ["melt and quench of 2 cells with the learned potential PET-MAD, 64 runs (167 atoms): 2,198 to 5,566 s each on 4 vCPUs (AMD EPYC, Intel Xeon).", "r²SCAN relaxation, 126 runs (167 atoms): 464 to 2,508 s each on 16 vCPUs (AMD EPYC, Intel Xeon).", "HSE06 single point, 4 runs (167 atoms): 649 to 1,400 s each on 16 vCPUs (AMD EPYC, Intel Xeon)."]}